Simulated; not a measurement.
{"formula": "LaHoS3", "space_group": "P2_1/m", "property": "orbital make-up of the electronic states", "method": {"name": "r²SCAN, with Löwdin's projections of the states", "program": "our DFT code", "known_error": "In our tests on 61 crystals, our DFT code and VASP agreed within 0.05 eV on a centre and 1 point on a share nine times in ten, but another choice of orbitals often changes a share by 10 to 60% of itself, and typically moves a centre by 0.1 eV, or by 0.3 for an early metal's d and 0.7 for a metal's p."}, "notes": ["Our DFT code projects the states on free atoms' orbitals, made orthogonal by Löwdin's method, and our own script averages over energy, so counts and shares are approximate.", "A shell's centre is the mean energy of the middle 80% of its filled states, over all its element's atoms, and its marks are the means around their 10% and 90% points. Its count includes its share of the bonds, so a formally empty shell has one too.", "The shares of the highest filled and the lowest empty state are means over any states that are degenerate with them. Those within 0.3 eV can differ, since a flatter band nearby can outweigh that state.", "The rest of the states lies in shells that aren't named, such as most elements' outer s, or in no orbital, as between the atoms. Most metals' empty p shells aren't projected on, so their neighbours' counts and shares take in part of that weight.", "The d shells of La and Ho are wide enough to take in part of the neighbours' states, so their weight in the filled states can be too high.", "The f shell of La is empty in the free atom, so its count is mixed in from other states, and its weight in the filled states depends much on the projection.", "r²SCAN puts the empty f levels of La too low, so their share of the lowest empty states can be too high.", "The remaining notes are on the crystal's structure and ground state.", "Ho is calculated as trivalent, with its 4f electrons held in the core, so their moment and levels are left out. Its PAW file is pslibrary's, regenerated with an added f projector that was set by agreement with VASP."], "caution": "The crystal's structure or ground state is in some doubt; see the notes after the results.", "values": {"filled_shells": {"La 5d": {"electrons_per_atom": 1.7, "centre_eV": null, "lower_mark_eV": null, "upper_mark_eV": -1.3}, "La 4f": {"electrons_per_atom": 0.2, "centre_eV": -1.71, "lower_mark_eV": -4.8, "upper_mark_eV": -0.7}, "Ho 5d": {"electrons_per_atom": 1.8, "centre_eV": null, "lower_mark_eV": null, "upper_mark_eV": -1.2}, "S 3p": {"electrons_per_atom": 4.7, "centre_eV": -2.14, "lower_mark_eV": -3.6, "upper_mark_eV": -0.8}}, "shares_within_0.3_eV_of_the_valence_band_top_percent": {"S 3p": 91, "Ho 5d": 3, "La 5d": 2, "La 4f": 1, "the rest": 3}, "shares_within_0.3_eV_of_the_conduction_band_bottom_percent": {"La 5d": 56, "Ho 5d": 26, "S 3p": 7, "La 4f": 4, "the rest": 7}, "shares_of_the_highest_filled_state_percent": {"S 3p": 95, "Ho 5d": 1, "La 4f": 1, "La 5d": 1, "the rest": 2}, "shares_of_the_lowest_empty_state_percent": {"La 5d": 57, "Ho 5d": 28, "S 3p": 5, "La 4f": 3, "the rest": 7}}, "structure": {"cell": {"a": 11.103, "b": 4.013, "c": 21.688, "beta": 101.3}, "sites": [["La", "2e", 0.0914, 0.25, 0.3647], ["La", "2e", 0.1999, 0.25, 0.0365], ["La", "2e", 0.3094, 0.25, 0.2336], ["La", "2e", 0.6983, 0.25, 0.2663], ["Ho", "2e", 0.0291, 0.25, 0.85], ["Ho", "2e", 0.1806, 0.25, 0.5464], ["Ho", "2e", 0.4468, 0.25, 0.9166], ["Ho", "2e", 0.5223, 0.25, 0.5872], ["S", "2e", 0.0365, 0.25, 0.2296], ["S", "2e", 0.1249, 0.25, 0.6626], ["S", "2e", 0.2541, 0.25, 0.8243], ["S", "2e", 0.3647, 0.25, 0.4645], ["S", "2e", 0.4548, 0.25, 0.1343], ["S", "2e", 0.493, 0.25, 0.7195], ["S", "2e", 0.6429, 0.25, 0.0138], ["S", "2e", 0.6575, 0.25, 0.402], ["S", "2e", 0.7474, 0.25, 0.6725], ["S", "2e", 0.7948, 0.25, 0.8649], ["S", "2e", 0.9137, 0.25, 0.5354], ["S", "2e", 0.9423, 0.25, 0.0571]], "relaxed_in": "r²SCAN", "starting_structure": "a calculated one from the Materials Project"}, "ground_state": {"method": "r²SCAN", "program": "our DFT code", "energy_above_hull_meV_per_atom": 0, "magnetic_order_without_4f_moments": "none"}, "notes_on_the_results": {"notes": ["Part of La 5d lies far down, among the s bands, which pull its lower mark down to −11.7 eV, and can pull its centre too, which comes out at −3.54 eV, so neither is given as a value.", "Part of Ho 5d lies far down, among the s bands, which pull its lower mark down to −11.7 eV, and can pull its centre too, which comes out at −3.62 eV, so neither is given as a value.", "Energies are from the valence-band top, and states are counted down to −12 eV, or −17 for La 5d, Ho 5d and S 3p. A shell may have gaps between its marks, so its centre is a mean and needn't be a level. Weight in a distant band can pull a mark far out, and the centre too.", "The remaining notes are on the crystal's structure and ground state.", "Learned potentials relaxed some other structures of this formula and put them higher, and DFT didn't calculate them, so one may still be lower.", "At its size, the gap in r²SCAN is typically 20 to 40% too narrow, by our tests, and can be under half the real one."]}, "run_times": {"this_property": ["Our DFT code, r²SCAN single point with density of states (40 atoms, 54 k-points, 210-point k-mesh for the density of states): 3.3 min on 16 vCPUs (AMD EPYC)."]}}